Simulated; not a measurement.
{"formula": "Ag3Cu3P2S8", "space_group": "P1", "property": "surface energy and band edges", "of": {"face": "(0 1 1)", "terminations": ["Ag, with S at 0.17 Å and CuS at 0.45 Å beneath it as cut", "Ag, with S at 0.15 Å and CuS at 0.32 Å beneath it as cut"]}, "method": {"name": "r²SCAN on a slab, with HSE06 for the band edges that are marked so", "program": "dft", "known_error": "In our tests on ten faces, ionisation energies were on average 0.4 eV off in HSE06 and 0.8 in r²SCAN, and up to 1.1 and 1.7 too low (MgO), and seven faces' affinities 0.3 and 0.4 eV off on average, and up to 0.9 and 1.2; the surface energy is untested."}, "notes": ["The cut breaks 4.8 Ag–S (2.50 to 2.61 Å) and 4.8 Cu–S (2.29 to 2.33 Å) bonds per nm², for the two new faces together.", "The slab's two sides differ, so its energy and stress are their means, and any pair of numbers is in the order of the terminations.", "The slab is bare and stoichiometric. A learned potential (PET-OMat) chose its cut and starting positions, from which r²SCAN relaxed it, with its middle held. A reconstruction may have been missed.", "The remaining notes are on the crystal's structure and ground state.", "r²SCAN puts Cu's and Ag's filled d levels too high, so such a compound's gap is typically 0.6 to 1.1 eV too narrow, and can close."], "values": {"mean_surface_energy_J_per_m2": 0.22, "ionisation_energy_eV": [5.21, 5.13], "electron_affinity_eV": [3.75, 3.67], "ionisation_energy_hse06_eV": [5.8, 5.71], "electron_affinity_hse06_eV": [3.46, 3.37], "mean_tensile_surface_stress_averaged_over_directions_N_per_m": -0.4, "outer_atoms_move_out_from_slab_middle_A": [{"Ag": -0.51}, {"Ag": -0.48}]}, "structure": {"cell": {"a": 6.261, "b": 6.365, "c": 7.705, "alpha": 89.59, "beta": 89.63, "gamma": 89.48}, "sites": [["Ag", "1a", 0, 0, 0], ["Ag", "1a", 0.0079, 0.474, 0.7398], ["Ag", "1a", 0.4834, 0.2983, 0.4914], ["Cu", "1a", 0.0023, 0.4863, 0.2464], ["Cu", "1a", 0.4877, 0.8577, 0.7512], ["Cu", "1a", 0.494, 0.8416, 0.2468], ["P", "1a", 0.4944, 0.3482, 0.0019], ["P", "1a", 0.9805, 0.974, 0.4919], ["S", "1a", 0.313, 0.9351, 0.4967], ["S", "1a", 0.3624, 0.5026, 0.2161], ["S", "1a", 0.4001, 0.0326, 1.0012], ["S", "1a", 0.4005, 0.5022, 0.7772], ["S", "1a", 0.821, 0.363, 0.0141], ["S", "1a", 0.8521, 0.8471, 0.7159], ["S", "1a", 0.859, 0.8161, 0.278], ["S", "1a", 0.8894, 0.2846, 0.4752]], "relaxed_in": "r²SCAN", "starting_structure": "a calculated one from the Materials Project", "slab": {"atoms": 80, "thickness_A": 24.6, "surface_cell": {"a": 6.26, "b": 9.96, "gamma": 90.0}}}, "ground_state": {"method": "r²SCAN", "program": "dft", "energy_above_hull_meV_per_atom": 6, "magnetic_order": "none"}, "run_times": {"this_property": ["The learned potential PET-OMat, first guess at the structure, which DFT may not use (16 atoms): 11 s on 4 vCPUs (AMD EPYC).", "The learned potential PET-OMat, screening and relaxations of candidate slabs, 3 runs (at most 128 atoms): from 4.7 min (1 face) to 15 min (18 faces) on 16 vCPUs (AMD EPYC), summing to 26 min.", "r²SCAN single point, 11 runs (cell with vacuum): from 16 s (48 atoms, 4 k-points) to 87 s (80 atoms, 12 k-points) on 16 vCPUs (AMD EPYC), summing to 7.7 min.", "r²SCAN single point, 4 runs: from 21 s (16 atoms, 40 k-points) to 32 s (32 atoms, 4 k-points, cell with vacuum) on 4 vCPUs, summing to 1.8 min.", "r²SCAN relaxation in a fixed cell (48 atoms, 6 k-points, cell with vacuum, 5 steps): 6.7 min on 4 vCPUs (AMD EPYC 7571).", "r²SCAN relaxation in a fixed cell, 5 runs (cell with vacuum): from 46 s (32 atoms, 9 k-points, 6 steps) to 1.9 min (80 atoms, 6 k-points, 5 steps) on 16 vCPUs (AMD EPYC), summing to 5.8 min.", "r²SCAN single point with band energies, 3 runs (cell with vacuum): from 65 s (48 atoms, 12 k-points, bands at 20 k-points) to 3.5 min (80 atoms, 12 k-points, bands at 17 k-points) on 16 vCPUs (AMD EPYC), summing to 6.8 min.", "r²SCAN single point with band energies, 2 runs (16 atoms, bands at 1 k-point): 20 s (24 k-points) and 36 s (54 k-points) on 4 vCPUs (AMD EPYC).", "HSE06 single point with band energies (16 atoms, 54 k-points, bands at 4 k-points): 39 s on 32 vCPUs (AMD EPYC).", "HSE06 single point, 3 runs (4 k-points, cell with vacuum): from 5.2 min (32 atoms) to 25 min (48 atoms) on 16 vCPUs (AMD EPYC), summing to 49 min.", "Together these used 26 vCPU-hours.", "These runs were for 3 cuts of its faces together."]}}